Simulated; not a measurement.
{"formula": "SrMo2(PO4)3", "space_group": "P-1", "property": "Bader charges", "method": {"name": "r²SCAN+U (U = 2.7 eV on Mo), with Bader's analysis of the density", "program": "our DFT code", "known_error": "In our tests on over 100 crystals, our DFT code's and VASP's mean charges of an element differed by 0.01 e in the median, and by about 0.3 e at most, in perchlorates, where our DFT code's match a calculation with all the electrons."}, "notes": ["Sites are numbered by element in the order of the structure's list, and are given only where an element's atoms differ by 0.05 e or more.", "A Bader charge is not an oxidation state: in a salt it's usually smaller, and in an alloy it also counts how the atoms share the space.", "Our own script averages the atoms' charges, and gives any maximum of the density on a bond between two like atoms of a non-metal or metalloid to those atoms.", "The remaining notes are on the crystal's structure and ground state.", "The gap in r²SCAN+U may be too narrow, but a U on Mo or W can also open a gap in a crystal that is really a metal.", "r²SCAN+U can choose the wrong magnetic order, or give one to a crystal that really has none.", "With a U, an order of the d orbitals can distort a crystal far more than it really does."], "caution": "The crystal's structure or ground state is in some doubt; see the notes after the results.", "values": {"mean_charges_e": {"Sr": 1.73, "Mo": 2.33, "P": 3.9, "O": -1.51}, "charges_of_unlike_sites_e": {"Mo1": 2.53, "Mo2": 2.13, "O1": -1.45, "O2": -1.51, "O3": -1.5, "O4": -1.53, "O5": -1.46, "O6": -1.53, "O7": -1.53, "O8": -1.48, "O9": -1.5, "O10": -1.53, "O11": -1.53, "O12": -1.53}, "mean_basin_volumes_Å3": {"Sr": 19.1, "Mo": 11.7, "P": 2.8, "O": 16.2}}, "structure": {"cell": {"a": 8.557, "b": 8.59, "c": 9.138, "alpha": 62.22, "beta": 89.88, "gamma": 60.33}, "sites": [["Sr", "1a", 0, 0, 0], ["Sr", "1f", 0.5, 0, 0.5], ["Mo", "2i", 0.1462, 0.7071, 0.4432], ["Mo", "2i", 0.3534, 0.2961, 0.0561], ["P", "2i", 0.039, 0.5019, 0.252], ["P", "2i", 0.2465, 0.7912, 0.7527], ["P", "2i", 0.459, 0.7875, 0.251], ["O", "2i", 0.0057, 0.3826, 0.4239], ["O", "2i", 0.1025, 0.0036, 0.7353], ["O", "2i", 0.1035, 0.6327, 0.2715], ["O", "2i", 0.1348, 0.3392, 0.9039], ["O", "2i", 0.1861, 0.807, 0.5848], ["O", "2i", 0.2019, 0.326, 0.2376], ["O", "2i", 0.2452, 0.6211, 0.9129], ["O", "2i", 0.2619, 0.8339, 0.2732], ["O", "2i", 0.389, 0.4143, 0.584], ["O", "2i", 0.4383, 0.7635, 0.7595], ["O", "2i", 0.4628, 0.7779, 0.0891], ["O", "2i", 0.4683, 0.9681, 0.2361]], "relaxed_in": "r²SCAN+U (U = 2.7 eV on Mo)", "starting_structure": "a calculated one from the Materials Cloud three-dimensional crystals database, as copied in the data set Massive Atomic Diversity"}, "ground_state": {"method": "r²SCAN+U", "program": "our DFT code", "energy_above_hull_meV_per_atom": 0, "magnetic_order": "ferrimagnetic"}, "notes_on_the_results": {"notes": ["The remaining notes are on the crystal's structure and ground state.", "The crystal's relaxation began in space group R-3c with 36 atoms in the primitive cell, and didn't keep that symmetry.", "Against the structure on which the magnetic orders were first compared, the lowest one's relaxation strains the crystal by up to 1.7% and shifts atoms by up to 0.31 Å."]}, "run_times": {"this_property": ["Our DFT code, r²SCAN+U single point with Bader charges (72 atoms, 108 k-points, spin-polarised): 9.7 min on 32 vCPUs (AMD EPYC)."]}}